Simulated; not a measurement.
{"title": "First ligand exchange, on α-cristobalite SiO₂(101) with 4.9 single silanols per nm²: SiMeCl₃ binds at O–H and loses Cl as HCl, helped by one MeNH₂ from the gas, which leaves bound to the hydrogen halide", "sort": "first ligand exchange", "process": "Steps of this sort occur in a precursor's half-cycle of atomic layer deposition. These molecules and this surface are one of many combinations that were calculated for comparison, and need not be a working process.", "equation": "O–H* + SiMeCl₃ + MeNH₂ → O–SiMeCl₂* + MeNH₂·HCl", "notation": "A star marks what is bound to the surface. Me is methyl. Energies from the gas include the helping molecule's own adsorption.", "surface": "α-cristobalite SiO₂(101) with 4.9 single silanols per nm²", "molecules": ["SiMeCl₃, trichloro(methyl)silane", "MeNH₂, methylamine"], "series": [{"series": "on α-cristobalite SiO₂(101) with 4.9 single silanols per nm²: a precursor of Si binds at O–H and loses Cl as HCl, helped by one MeNH₂ from the gas, which leaves bound to the hydrogen halide", "what_changes": "the rest of the precursor", "here": "SiMeCl₃"}, {"series": "on α-cristobalite SiO₂(101) with 4.9 single silanols per nm²: SiMeCl₃ binds at O–H and loses Cl as HCl, with or without a helper, whose own adsorption counts in energies from the gas", "what_changes": "the helping molecule", "here": "one MeNH₂ from the gas, which leaves bound to the hydrogen halide"}], "method": {"slab": "The slab was cut from the bulk crystal, with two sheets of tetrahedra. Its lowest layers are held at the bulk's places, and their cut bonds are capped with H. Its top was annealed with the learned potential PET-MAD-S 1.6, and r²SCAN+rVV10 then chose among several forms. The cell has r²SCAN+rVV10's own lattice constants. For this record DFT relaxed all but the 40 held atoms of the slab's 112 (Si₃₂H₁₆O₆₄), in a periodic cell of 12.86 by 12.86 Å at 99° (1.63 nm²) that is 25 Å high. Any DFT that went into making the slab beforehand, as for its lattice constants, was done in our DFT code, another plane-wave PAW code.", "dft": "Plane-wave PAW DFT in VASP 6.6.1, with a cutoff of 500 eV, the Γ point alone, Gaussian smearing of 0.01 eV and a dipole correction. Each gas is one molecule in a box, at the same cutoff. The PAW datasets are VASP's C_GW_new, Cl_h, H_GW, N_GW_new, O_GW_new and Si, whose projectors are applied in real space on slabs. Structures were converged on r²SCAN+rVV10's own forces, to 0.03 eV/Å unless a doubt says otherwise, by our optimiser, in which a learned potential only chooses the next point. Each energy is then a single point from a fresh start, with its total moment held at a whole number. Where a closed shell on a slab had orbitals that polarise easily, or a narrow gap, a start with opposed moments was tried too, and a triplet if that won, if the gap was narrow or, in r²SCAN+rVV10, if one atom had filled and empty levels close together. A molecule with a small gap was tried at other total moments. Other methods began from r²SCAN+rVV10's moments, and on a slab kept an open shell's total. The lowest state is given, and that search can miss a lower one. The values in HSE06-D3(BJ), rev-vdW-DF2 and RPBE are such single points on r²SCAN+rVV10's structures, and not those methods' own minima or saddles. RPBE has no dispersion term, so can put a state that dispersion binds, as it does a large adsorbed molecule, far too high. Short launches in RPBE start each run, seed its spins, and print the charges of r²SCAN+rVV10's orbitals, which they then hold still. Their energies and forces, of which VASP can warn, aren't used.", "search": "Paths were searched with the potential PET-MAD (PET-MAD-S 1.6, learned from r²SCAN without spin), with D3(BJ) added. From 4 choices of reacting atoms it relaxed 224 poses with the bonds half made, tried to climb from 32 of them to saddles, and drove the bonds from 20 other starts, and found 27 paths, repeats included. A second learned potential made 182 further searches for saddles and relaxed 200 poses of the adsorbed gas. 8 of the lowest paths were then tried in DFT. The record gives one that runs downhill from the gas if there is one, and otherwise the lowest, preferring those without side reactions. Each saddle has a negative curvature in DFT, and was followed down on both sides. A lower path, or another reaction altogether, may exist. Any barrier between the gas and the path's start wasn't searched for in DFT.", "clusters": "A value “on a cluster” is the slab's in HSE06-D3(BJ), plus the named method's less HSE06-D3(BJ)'s on C2H12Cl3NOSi2, which is cut from each structure around the reacting atoms, with H on its 3 cut bonds. A gas is its own cluster. Those runs are PySCF's, all-electron and scalar-relativistic (X2C), with density fitting and no counterpoise correction. The functionals are in x2c-TZVPPall with added diffuse functions, and the VV10 and rVV10 terms are evaluated on densities that were converged without them. CCSD(T) is on restricted Hartree–Fock orbitals in x2c-TZVPPall, with a frozen core, and without the empty natural orbitals that MP2 and HSE06 hardly fill. MP2 adds those orbitals and the step to x2c-QZVPPall with diffuse functions, without extrapolating. Whatever the cluster leaves out, such as most of a molecule's binding by dispersion, stays the hybrid's. As a test of the cut, the change from r²SCAN+rVV10 to HSE06-D3(BJ) in the barrier differs by 0.02 eV between cluster and slab, or 3% of that value. In six other cases, ωB97M-V's values on a cluster lay a mean 0.07 eV (6%) from its values on the whole slab in our DFT code, mostly binding more, and 0.19 eV (25%) for one adsorption.", "zero_point_terms": "They are harmonic, from the vibrations of 18 atoms at and around the reacting bonds, with all the others held. Each is for r²SCAN+rVV10's own states, and needn't suit a method whose value is between others. DFT's are from central differences of 0.03 Å, which soften the turning of an X–H, so that a free H₂'s or HF's reads up to about 200i cm⁻¹. "}, "known_errors": ["This sort of step missed our check against measurements. Against 4 measured apparent activation energies, of silanes with silica's OH and of water with Al–CH₃, with zero-point terms added, r²SCAN+rVV10 was off by 0.27 eV on average (31% of their mean size), and too low in 2. On the same structures the error was 0.26 eV (30%) in HSE06-D3(BJ), 0.28 eV (33%) in rev-vdW-DF2, 0.48 eV (56%) in RPBE. Of 5 differences over 0.3 eV between those cases, r²SCAN+rVV10 had the right sign in 3, and was off by 0.45 eV (55%) on average. One reference was measured in supercritical CO₂, and one is our slope through two measured rates. No barrier of a metal precursor, or on a nitride, was checked. As a rough test of energies, one molecule's ligand exchanges in r²SCAN+rVV10 released this share of a whole cycle's measured heat, which includes the film's condensation: 72% for Al₂O₃. These checks, and any counts of repeated searches, are from calculations in our DFT code, another code. On our DFT code's structures for 81 cases, VASP's barriers and energies differed from that code's by a mean 0.016 eV in r²SCAN+rVV10 (1.4% of their mean size), by 0.009 eV or less in HSE06-D3(BJ) and RPBE (under 1%), and by 0.031 eV in rev-vdW-DF2 (3%). In the 38 quickest of 64 cases that were repeated whole, r²SCAN+rVV10's values differed by a median 0.013 eV (1%). But three of those searches ended with another path or site, and had values up to fourfold, or 1.5 eV, apart.", "In 97 random steps of this kind, searched with one potential, a second search with twice the tries found a path more than 0.1 eV lower, or one with no barrier, in 16, where barriers averaged 0.9 eV. Three slower ones hadn't ended, and neither search can find a mechanism that wasn't among its routes.", "In our DFT code, a finer k-mesh moved barriers and reaction energies by under 0.01 eV on average (under 1%), and by 0.17 eV at most.", "Energies are electronic ones, extrapolated to no smearing, with no zero-point, thermal or entropy terms and no spin–orbit coupling. They hold for this slab and coverage, and the slab's size wasn't varied for this case."], "reacting_bonds": {"site_and_mechanism": "at an OH bonded to one Si, with that group's own hydrogen, with MeNH₂ taking the proton", "bonds_to_form": ["Si113–O105"], "bonds_to_break": ["O105–H109", "Si113–Cl119"], "pairs_that_the_search_drew_together": ["H109–N122", "H109–Cl119"]}, "outcome": "One saddle was found on the path. The path's largest rise is from the path's end to the products apart.", "values": [{"quantity": "barrier", "definition": "The energy of the saddle less that of the adsorbed complex. The path itself starts 0.10 eV above the latter, and no barrier between those two was calculated.", "eV": {"r²SCAN+rVV10": 0.47, "CCSD(T) on a cluster": 0.52, "HSE06-D3(BJ)": 0.54, "rev-vdW-DF2": 0.49, "RPBE": 0.95, "ωB97M-V on a cluster": 0.46}, "agreement": "The slab's 3 methods with dispersion span 0.07 eV, or 15% of r²SCAN+rVV10's value.", "zero_point_term_to_add_eV": {"r²SCAN+rVV10": 0.09}}, {"quantity": "saddle's energy from the gas", "definition": "The energy of the saddle less that of the reactants apart. It's negative where the saddle lies below the gas's level.", "eV": {"r²SCAN+rVV10": -0.92, "CCSD(T) on a cluster": -0.79, "HSE06-D3(BJ)": -0.89, "rev-vdW-DF2": -0.85, "RPBE": 0.72, "ωB97M-V on a cluster": -0.86}, "agreement": "The slab's 3 methods with dispersion agree on the sign, and span 0.07 eV, or 8% of r²SCAN+rVV10's value. RPBE, without dispersion, has the opposite sign to r²SCAN+rVV10.", "zero_point_term_to_add_eV": {"r²SCAN+rVV10": 0.15}}, {"quantity": "reverse barrier", "definition": "The energy of the saddle less that of the path's end.", "eV": {"r²SCAN+rVV10": 1.29, "CCSD(T) on a cluster": 1.37, "HSE06-D3(BJ)": 1.3, "rev-vdW-DF2": 1.17, "RPBE": 1.06, "ωB97M-V on a cluster": 1.35}, "agreement": "The slab's 3 methods with dispersion span 0.13 eV, or 10% of r²SCAN+rVV10's value.", "zero_point_term_to_add_eV": {"r²SCAN+rVV10": -0.03}}, {"quantity": "largest rise", "definition": "Each method's own largest rise from one state to a later one, between the reactants and the products, among the states that it calculated. In r²SCAN+rVV10 it's from the path's end to the products apart.", "eV": {"r²SCAN+rVV10": 1.23, "CCSD(T) on a cluster": 1.23, "HSE06-D3(BJ)": 1.17, "rev-vdW-DF2": 1.12, "RPBE": 0.95, "ωB97M-V on a cluster": 1.29}, "agreement": "The slab's 3 methods with dispersion span 0.11 eV, or 9% of r²SCAN+rVV10's value.", "zero_point_term_to_add_eV": {"r²SCAN+rVV10": -0.21}}, {"quantity": "adsorption energy", "definition": "The energy of the adsorbed complex less that of the reactants apart. It's negative where the gas binds, before it reacts. Only places near the reacting sites were searched.", "eV": {"r²SCAN+rVV10": -1.39, "CCSD(T) on a cluster": -1.31, "HSE06-D3(BJ)": -1.43, "rev-vdW-DF2": -1.34, "RPBE": -0.23, "ωB97M-V on a cluster": -1.32}, "agreement": "The slab's 3 methods with dispersion agree on the sign, and span 0.09 eV, or 6% of r²SCAN+rVV10's value. RPBE, without dispersion, has the same sign as r²SCAN+rVV10.", "zero_point_term_to_add_eV": {"r²SCAN+rVV10": 0.06}}, {"quantity": "reaction energy", "definition": "The energy of the products apart less that of the reactants apart. It's negative where the step releases energy. The surface after was relaxed from this path's end, and may not be in its lowest form.", "eV": {"r²SCAN+rVV10": -0.98, "CCSD(T) on a cluster": -0.93, "HSE06-D3(BJ)": -1.02, "rev-vdW-DF2": -0.89, "RPBE": -0.48, "ωB97M-V on a cluster": -0.93}, "agreement": "The slab's 3 methods with dispersion agree on the sign, and span 0.13 eV, or 13% of r²SCAN+rVV10's value. RPBE, without dispersion, has the same sign as r²SCAN+rVV10.", "zero_point_term_to_add_eV": {"r²SCAN+rVV10": -0.03}}, {"quantity": "reaction energy to the lowest product found", "definition": "The same equation's energy, to the lowest product of a separate search over sites and conformers, which a learned potential proposed and DFT relaxed. No path to that product was calculated. This case's series take this value. Its route or site, before it relaxed: at an OH bonded to one Si, with that group's own hydrogen, with MeNH₂ taking the proton. In it O98 is bonded to Si113 and Si74; Si113 is bonded to O98, C114, Cl120 and Cl119.", "eV": {"r²SCAN+rVV10": -1.14, "HSE06-D3(BJ)": -1.2, "rev-vdW-DF2": -1.04, "RPBE": -0.48}, "agreement": "The slab's 3 methods with dispersion agree on the sign, and span 0.16 eV, or 14% of r²SCAN+rVV10's value. RPBE, without dispersion, has the same sign as r²SCAN+rVV10."}, {"quantity": "reaction energy before anything leaves", "definition": "The energy of the path's end less that of the reactants apart.", "eV": {"r²SCAN+rVV10": -2.21, "CCSD(T) on a cluster": -2.16, "HSE06-D3(BJ)": -2.19, "rev-vdW-DF2": -2.01, "RPBE": -0.34, "ωB97M-V on a cluster": -2.22}, "agreement": "The slab's 3 methods with dispersion agree on the sign, and span 0.20 eV, or 9% of r²SCAN+rVV10's value. RPBE, without dispersion, has the same sign as r²SCAN+rVV10.", "zero_point_term_to_add_eV": {"r²SCAN+rVV10": 0.18}}, {"quantity": "desorption energy of what leaves", "definition": "The energy of the products apart less that of the path's end. It includes the surface's relaxation afterwards, and no barrier to it was searched for.", "eV": {"r²SCAN+rVV10": 1.23, "CCSD(T) on a cluster": 1.23, "HSE06-D3(BJ)": 1.17, "rev-vdW-DF2": 1.12, "RPBE": -0.14, "ωB97M-V on a cluster": 1.29}, "agreement": "The slab's 3 methods with dispersion agree on the sign, and span 0.11 eV, or 9% of r²SCAN+rVV10's value. RPBE, without dispersion, has the opposite sign to r²SCAN+rVV10.", "zero_point_term_to_add_eV": {"r²SCAN+rVV10": -0.21}}], "rate_constants": {"about": "log₁₀ of rates in s⁻¹ over one saddle at one site, by harmonic transition-state theory. Each takes its method's energies, and r²SCAN+rVV10's quantum vibrations of the atoms that the zero-point terms cover, with those under 50 cm⁻¹ raised to that. The spread is that of the methods with dispersion. It isn't the whole error, since tunnelling, other paths, anharmonic motion and the other atoms' entropy are left out. None is given where a barrier is too low for the theory, or from a molecule that the method binds by under 3kT. They haven't been checked against measurements, and aren't rates of growth or etching.", "tables": [{"of": "From the adsorbed complex over the saddle. The molecule can desorb instead, so this doesn't rank gases by how readily they react. Another stretch of the step rises by more than this barrier, so the whole step can be slower.", "rates": [{"celsius": 100, "log10_per_second": {"r²SCAN+rVV10": 3.3, "CCSD(T) on a cluster": 2.7, "HSE06-D3(BJ)": 2.4, "rev-vdW-DF2": 3.1, "RPBE": -3.1, "ωB97M-V on a cluster": 3.5}, "spread_in_decades": 1.1}, {"celsius": 200, "log10_per_second": {"r²SCAN+rVV10": 4.8, "CCSD(T) on a cluster": 4.3, "HSE06-D3(BJ)": 4.1, "rev-vdW-DF2": 4.7, "RPBE": -0.2, "ωB97M-V on a cluster": 5.0}, "spread_in_decades": 0.9}, {"celsius": 300, "log10_per_second": {"r²SCAN+rVV10": 5.8, "CCSD(T) on a cluster": 5.4, "HSE06-D3(BJ)": 5.2, "rev-vdW-DF2": 5.7, "RPBE": 1.6, "ωB97M-V on a cluster": 5.9}, "spread_in_decades": 0.7}, {"celsius": 400, "log10_per_second": {"r²SCAN+rVV10": 6.5, "CCSD(T) on a cluster": 6.1, "HSE06-D3(BJ)": 6.0, "rev-vdW-DF2": 6.4, "RPBE": null, "ωB97M-V on a cluster": 6.6}, "spread_in_decades": 0.6}]}, {"of": "Backwards from the path's end over the saddle. The molecule can desorb instead, so this doesn't rank gases by how readily they react.", "rates": [{"celsius": 100, "log10_per_second": {"r²SCAN+rVV10": -5.0, "CCSD(T) on a cluster": -6.2, "HSE06-D3(BJ)": -5.2, "rev-vdW-DF2": -3.4, "RPBE": null, "ωB97M-V on a cluster": -5.9}, "spread_in_decades": 2.8}, {"celsius": 200, "log10_per_second": {"r²SCAN+rVV10": -1.5, "CCSD(T) on a cluster": -2.4, "HSE06-D3(BJ)": -1.6, "rev-vdW-DF2": -0.2, "RPBE": null, "ωB97M-V on a cluster": -2.2}, "spread_in_decades": 2.2}, {"celsius": 300, "log10_per_second": {"r²SCAN+rVV10": 0.8, "CCSD(T) on a cluster": 0.1, "HSE06-D3(BJ)": 0.8, "rev-vdW-DF2": 1.9, "RPBE": null, "ωB97M-V on a cluster": 0.3}, "spread_in_decades": 1.8}, {"celsius": 400, "log10_per_second": {"r²SCAN+rVV10": 2.5, "CCSD(T) on a cluster": 1.8, "HSE06-D3(BJ)": 2.4, "rev-vdW-DF2": 3.4, "RPBE": null, "ωB97M-V on a cluster": 2.0}, "spread_in_decades": 1.6}]}]}, "notes": ["HSE06-D3(BJ)'s exact exchange is on VASP's coarser grid (PRECFOCK = Fast). "], "states": {"about": "All of these are r²SCAN+rVV10's, unless a key names another method. An atom's number is its place in the cell, and a bonded neighbour is any atom within about 1.3 times the sum of the covalent radii, which at a saddle can be a mere contact. Energies count from the surface before the step, with any arriving gas far away. An imaginary wavenumber is from DFT's curvature along a direction that the optimiser's model gave, so its size is roughly a lower limit. Stiff vibrations are the harmonic ones above 1300 cm⁻¹, of the atoms around the reacting bonds alone. A slab's gap and edges are those of the whole thin slab at its k-points, surface states and underside included, so they aren't the material's own. Where a molecule has no bound empty level, its LUMO is a state of its box. The dipole is the whole cell's, and is positive where its positive end is on top. Bader's charges are from VASP's smooth valence density, in basins that critic2 found, and in tests lay up to 0.23 e from those of our DFT code (about 6% of Si's, and 10% of H's). ", "in_order": [{"state": "the surface before the step", "is": "a minimum", "lengths_Å": {"O105–H109": 0.96}, "stiff_vibrations_per_cm": [3772], "bonded_neighbours_Å": {"O105": "H109 0.96, Si81 1.63", "H109": "O105 0.96"}, "bader_charges_e": {"O105": -1.47, "H109": 0.68}, "gap_eV": {"r²SCAN+rVV10": 6.71, "HSE06-D3(BJ)": 7.75}, "band_edges_from_the_vacuum_eV": {"r²SCAN+rVV10": {"highest_filled": -8.31, "lowest_empty": -1.59}, "HSE06-D3(BJ)": {"highest_filled": -9.19, "lowest_empty": -1.44}}, "dipole_e_Å": -0.1}, {"state": "the first arriving gas", "is": "a molecule of SiCH₃Cl₃", "lengths_Å": {"Si113–Cl119": 2.04}, "stiff_vibrations_per_cm": [1437, 1438, 3035, 3127, 3128], "bonded_neighbours_Å": {"Si113": "C114 1.84, Cl119 2.04, Cl120 2.04, Cl118 2.04", "Cl119": "Si113 2.04"}, "bader_charges_e": {"Si113": 2.86, "Cl119": -0.75}, "homo_lumo_gap_eV": {"r²SCAN+rVV10": 7.51, "HSE06-D3(BJ)": 8.06}}, {"state": "the second arriving gas", "is": "a molecule of CH₅N", "bonded_neighbours_Å": {"N122": "H127 1.01, H126 1.01, C121 1.46"}, "bader_charges_e": {"N122": -1.16}, "homo_lumo_gap_eV": {"r²SCAN+rVV10": 5.5, "HSE06-D3(BJ)": 6.0}}, {"state": "the adsorbed complex", "is": "a minimum off the path, the lowest that was found with the gas whole, which may lie at another site", "energy_eV": -1.39, "lengths_Å": {"Si113–Cl119": 2.03, "N122–H109": 1.5, "Cl118–H110": 2.41}, "bonded_neighbours_Å": {"H109": "O105 1.07", "H110": "O106 0.97", "Si113": "C114 1.83, Cl119 2.03, Cl120 2.04, Cl118 2.05", "Cl118": "Si113 2.05", "Cl119": "Si113 2.03", "N122": "H126 1.02, H127 1.02, C121 1.47"}, "bader_charges_e": {"H109": 0.64, "H110": 0.67, "Si113": 2.84, "Cl118": -0.73, "Cl119": -0.74, "N122": -1.22, "sum over the atoms from the gas": 0.14}, "gap_eV": {"r²SCAN+rVV10": 5.72, "HSE06-D3(BJ)": 6.64}, "dipole_e_Å": 0.07}, {"state": "the path's start", "is": "a minimum", "energy_eV": -1.29, "lengths_Å": {"Si113–O105": 3.78, "O105–H109": 1.1, "Si113–Cl119": 2.04, "H109–N122": 1.45, "H109–Cl119": 3.28}}, {"state": "the saddle", "is": "a saddle", "energy_eV": -0.92, "lengths_Å": {"Si113–O105": 2.42, "O105–H109": 1.48, "Si113–Cl119": 2.09, "H109–N122": 1.11, "H109–Cl119": 3.06}, "angles_deg": {"H109–O105–Si113": 98, "Cl119–Si113–O105": 78}, "bonded_neighbours_Å": {"O105": "Si81 1.59", "H109": "N122 1.11", "Si113": "C114 1.84, Cl118 2.06, Cl119 2.09, Cl120 2.10", "Cl119": "Si113 2.09", "N122": "H126 1.02, H127 1.03, H109 1.11, C121 1.48"}, "bader_charges_e": {"O105": -1.53, "H109": 0.59, "Si113": 2.82, "Cl119": -0.73, "N122": -1.28}, "gap_eV": {"r²SCAN+rVV10": 5.67, "HSE06-D3(BJ)": 6.62}, "dipole_e_Å": -0.03}, {"state": "the path's end", "is": "a minimum", "energy_eV": -2.21, "lengths_Å": {"Si113–O105": 1.63, "O105–H109": 2.48, "Si113–Cl119": 3.75, "H109–N122": 1.05, "H109–Cl119": 2.21}, "bonded_neighbours_Å": {"O105": "Si113 1.63, Si81 1.64", "H109": "N122 1.05", "Si113": "O105 1.63, C114 1.84, Cl120 2.05, Cl118 2.05", "Cl119": "none", "N122": "H126 1.02, H127 1.03, H109 1.05, C121 1.49"}, "bader_charges_e": {"O105": -1.62, "H109": 0.54, "Si113": 2.95, "Cl119": -0.76, "N122": -1.25}, "gap_eV": {"r²SCAN+rVV10": 4.95, "HSE06-D3(BJ)": 5.69}, "dipole_e_Å": 0.07}, {"state": "the surface after the step", "is": "a minimum", "lengths_Å": {"Si113–O105": 1.62}, "stiff_vibrations_per_cm": [1429, 1435, 3027, 3111, 3129], "bonded_neighbours_Å": {"O105": "Si113 1.62, Si81 1.63", "Si113": "O105 1.62, C114 1.83, Cl118 2.04, Cl120 2.06"}, "bader_charges_e": {"O105": -1.63, "Si113": 2.95}, "gap_eV": {"r²SCAN+rVV10": 6.53, "HSE06-D3(BJ)": 7.61}, "band_edges_from_the_vacuum_eV": {"r²SCAN+rVV10": {"highest_filled": -8.05, "lowest_empty": -1.52}, "HSE06-D3(BJ)": {"highest_filled": -8.98, "lowest_empty": -1.37}}, "dipole_e_Å": -0.02}, {"state": "the leaving gas", "is": "a molecule of CH₆NCl", "lengths_Å": {"H109–N122": 1.33, "H109–Cl119": 1.51}, "bonded_neighbours_Å": {"H109": "N122 1.33, Cl119 1.51", "Cl119": "H109 1.51", "N122": "H127 1.01, H126 1.01, H109 1.33, C121 1.47"}, "bader_charges_e": {"H109": 0.46, "Cl119": -0.66, "N122": -1.19}, "homo_lumo_gap_eV": {"r²SCAN+rVV10": 5.62, "HSE06-D3(BJ)": 5.93}}]}, "structures": {"about": "Positions in Å of the reacting groups and the atoms that hold them, with the vacuum along +z. The slab is periodic in its plane, so two bonded atoms may be printed a cell apart. The minima and saddles are r²SCAN+rVV10's.", "the path's start": "Si81 5.02 12.23 12.79; O105 4.71 11.50 14.18; H109 5.50 11.00 14.75; Si113 3.15 11.44 17.62; C114 2.55 12.79 16.54; H115 2.52 13.73 17.09; H116 1.54 12.54 16.19; H117 3.22 12.89 15.68; Cl118 5.05 11.83 18.27; Cl119 3.19 9.64 16.64; Cl120 1.96 11.23 19.26; C121 7.72 11.26 15.58; N122 6.56 10.36 15.50; H123 8.00 11.57 14.57; H124 7.43 12.16 16.13; H125 8.58 10.80 16.06; H126 6.23 10.12 16.43; H127 6.84 9.48 15.05", "the saddle": "Si81 5.12 12.23 12.93; O105 4.99 11.62 14.39; H109 6.13 10.82 14.90; Si113 3.80 11.88 16.48; C114 3.10 13.30 15.53; H115 2.50 13.90 16.23; H116 2.49 12.87 14.73; H117 3.89 13.91 15.09; Cl118 5.64 12.22 17.33; Cl119 3.44 9.88 16.03; Cl120 2.60 11.92 18.21; C121 8.19 11.18 15.28; N122 7.00 10.30 15.35; H123 8.30 11.52 14.25; H124 8.02 12.05 15.91; H125 9.08 10.64 15.59; H126 6.76 10.09 16.32; H127 7.18 9.41 14.87", "the path's end": "Si81 5.12 12.38 12.85; O105 4.92 12.04 14.44; H109 5.52 9.99 15.70; Si113 4.51 13.05 15.67; C114 4.99 14.79 15.33; H115 4.70 15.43 16.17; H116 4.49 15.16 14.43; H117 6.07 14.87 15.18; Cl118 5.42 12.39 17.39; Cl119 3.37 9.47 15.66; Cl120 2.52 12.96 16.11; C121 7.60 10.56 15.65; N122 6.48 9.58 15.69; H123 7.49 11.17 14.75; H124 7.55 11.19 16.53; H125 8.54 10.01 15.61; H126 6.54 8.99 16.51; H127 6.48 8.95 14.87"}, "run_times": ["search for the step's paths with the learned potential PET-MAD and D3(BJ) (127 atoms): 8,115 s on 16 vCPUs (AMD EPYC).", "first guesses at the step's saddles with the learned potential PET-MAD and D3(BJ) (127 atoms): 664 s on 16 vCPUs (AMD EPYC).", "searches for saddles and their ends with a learned potential, and not DFT, 3 runs (127 atoms): 31 to 433 s each on one shared H100.", "relaxations with a learned potential, and not DFT, 2 runs (118 to 127 atoms): 33 to 39 s each on one shared H100.", "checks of the proposed structures with the learned potential PET-MAD and D3(BJ), 2 runs (127 atoms): 70 to 370 s each on 8 vCPUs (AMD EPYC).", "search for the lowest product with the learned potential PET-MAD and D3(BJ) (127 atoms): 308 s on 16 vCPUs (Intel Xeon).", "single points of a molecule or a capped cluster in HSE06-D3(BJ), ωB97M-V, r²SCAN+rVV10, in a triple-zeta basis, in PySCF, 8 runs (6 to 21 atoms): 24 to 182 s each on 8 vCPUs (AMD EPYC, Intel Xeon).", "CCSD(T) of a molecule or a capped cluster in a triple-zeta basis, with MP2 in a quadruple-zeta one, in PySCF, 5 runs (6 to 12 atoms): 13 to 123 s each on 8 vCPUs (AMD EPYC, Intel Xeon).", "CCSD(T) of a molecule or a capped cluster in a triple-zeta basis, with MP2 in a quadruple-zeta one, in PySCF, 3 runs (21 atoms): 1,123 to 1,902 s each on 16 vCPUs (AMD EPYC)."]}